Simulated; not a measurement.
{"formula": "NdCdPO", "space_group": "R-3m", "property": "relaxed structure and formation energy", "method": {"name": "r²SCAN", "program": "our DFT code", "known_error": "On compounds of trivalent lanthanides with 4f in the core in our tests, it missed measured volumes by 1.5% and five formation enthalpies by 0.1 eV per atom on average. Its competing phases and elements may have used any of our builds. Put on one zero, their energies agreed within 0.13 meV per atom in nine of ten, but about one magnetic run in fifty ended in another state."}, "notes": ["A learned potential took the relaxation's first steps, and DFT finished it. No distortion of lower symmetry was looked for, except any that an order of spins or orbitals brings, so the crystal may be unstable against one.", "The hull is built from a list of measured and predicted phases of these elements, in the same method. Most of those were relaxed by a learned potential and then loosely by DFT, which in a few left the potential's cell as it was.", "Our list of phases has no other structure of this formula, so none was compared.", "Nd is calculated as trivalent, with its 4f electrons held in the core, so their moment and levels are left out. Its PAW file is pslibrary's, regenerated with an added f projector that was set by agreement with VASP.", "Holding 4f in the core leaves false steps in formation energy from one lanthanide to the next. In our tests against measurement, and relative to La₂O₃, the sesquioxides in plain r²SCAN are bound too weakly by 0.4 eV for each Pr, 0.25 for Nd and 0.1 for Sm, and too strongly by up to 0.1 for Tb to Er and 0.2 for Tm. Gd's and Lu's, with 4f in the valence, are 0.15 and 0.2 too weak on that scale. The steps are smaller in alloys. The energy above the hull mostly cancels these steps. A frozen 4f shell overstates the lanthanides' contraction. In our r²SCAN tests against measured cells, insulators' volumes were typically 2% too large with Pr or Nd and 1 to 2% too small with Dy to Tm, against 0.5% too large with Y, La or Lu.", "The gap in r²SCAN is typically 20 to 30% too narrow, by our tests."], "structure": {"cell": {"a": 4.137, "c": 31.893}, "sites": [["Nd", "6c", 0, 0, 0.1213], ["Cd", "6c", 0, 0, 0.3025], ["P", "6c", 0, 0, 0.392], ["O", "6c", 0, 0, 0.1939]], "relaxed_in": "r²SCAN", "before_relaxation": {"source": "a calculated one, made by putting other elements into a structure from the Materials Project or the Crystallography Open Database and relaxing it with the learned potential PET-OMat", "space_group": "R-3m", "cell": {"a": 4.15, "c": 32.088}, "sites": [["Nd", "6c", 0, 0, 0.1214], ["Cd", "6c", 0, 0, 0.3021], ["P", "6c", 0, 0, 0.3928], ["O", "6c", 0, 0, 0.194]]}}, "values": {"formation_energy_eV_per_atom": -1.909, "energy_above_hull_meV_per_atom": 0, "band_gap_eV": 1.53, "gap_is_direct": false, "least_direct_gap_eV": 1.63, "density_g_per_cm3": 6.4, "volume_Å3_per_atom": 19.69, "magnetic_order_without_4f_moments": "none", "dimensions_of_bonding": 3, "is_polar": false, "nearest_neighbours_Å": {"Nd–O": 2.32, "Cd–P": 2.55}, "neighbours": {"Nd": "4 O (1 at 2.32 and 3 at 2.46 Å) and 3 P at 3.11 Å", "Cd": "4 P (3 at 2.55 and 1 at 2.86 Å) and 3 Cd at 3.10 Å [CdP₄ tetrahedron, uneven bonds]", "P": "4 Cd (3 at 2.55 and 1 at 2.86 Å) and 3 Nd at 3.11 Å", "O": "4 Nd (1 at 2.32 and 3 at 2.46 Å)"}, "shortest_distances_of_other_pairs_Å": {"Nd–Cd": 3.74, "Nd–Nd": 3.75}, "lowest_mixture_of_other_formulas": [{"formula": "Nd3O3(PO4)", "space_group": "C2/m", "share_of_atoms": 0.393, "formation_energy_eV_per_atom": -3.445, "structure_is_from": "the Materials Project"}, {"formula": "NdCd3P3", "space_group": "P6_3/mmc", "share_of_atoms": 0.25, "formation_energy_eV_per_atom": -0.632, "structure_is_by_analogy": true}, {"formula": "NdP", "space_group": "Fm-3m", "share_of_atoms": 0.214, "formation_energy_eV_per_atom": -1.793, "structure_is_from": "the Materials Project"}, {"formula": "Cd", "share_of_atoms": 0.143}], "energy_above_that_mixture_meV_per_atom": -13}, "notes_on_the_results": {"notes": ["Through its 3 P and 4 O, Nd shares edges with 9 Nd and 3 Cd, and corners with 6 Cd. Through its 4 P, Cd shares edges with 3 Nd and 3 Cd, and corners with 6 Nd and 6 Cd (Cd–P–Cd 109°).", "The formation energy is relative to double hcp Nd, hcp Cd, black P (measured enthalpies usually start from red P or else from white P, which lies higher) and O₂ molecules.", "No moments survive from a start with parallel spins.", "The band gap is indirect, from the zone-boundary point k = (0, 0, 1.5) to a point near k = (0.3, 0.3, 0.01). The least direct gap lies at Γ. Here k is in the reciprocal axes of the conventional cell."]}, "run_times": {"relaxation_and_ground_state": ["The learned potential PET-OMat, first guess at the structure, which DFT may not use (8 atoms): 7 s on 4 vCPUs (AMD EPYC).", "Our DFT code, r²SCAN single point, 2 runs (8 atoms): 9 s (100 k-points, spin-polarised) and 18 s (338 k-points) on 4 vCPUs (Intel Xeon).", "Our DFT code, r²SCAN relaxation (8 atoms, 100 k-points, 5 steps): 17 s on 4 vCPUs (Intel Xeon).", "Our DFT code, r²SCAN single point with band energies, 4 runs (8 atoms, 100 k-points): from 9 s (bands at 15 k-points) to 17 s (bands at 60 k-points) on 4 vCPUs (Intel Xeon), summing to 48 s.", "Together these used 6.6 vCPU-minutes."]}}